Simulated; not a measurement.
{"title": "Ligand exchange on a hydrogen-ended face, on Si(100)-(2×1), with one H on each dimer atom: AlMeCl₂ monomer binds at Si–H and loses Me as CH₄", "sort": "ligand exchange on a hydrogen-ended face", "process": "Steps of this sort occur in a precursor's half-cycle of atomic layer deposition. These molecules and this surface are one of many combinations that were calculated for comparison, and need not be a working process.", "equation": "Si–H* + AlMeCl₂ → Si–AlCl₂* + CH₄", "notation": "A star marks what is bound to the surface. Me is methyl. AlMeCl₂ arrives as a monomer. Such compounds can form dimers or chains, and the energies leave out what it takes to part those.", "surface": "Si(100)-(2×1), with one H on each dimer atom", "molecules": ["AlMeCl₂, dichloro(methyl)aluminium", "CH₄, methane"], "series": [{"series": "on several surfaces: AlMeCl₂ monomer binds at X–H and loses Me as CH₄", "what_changes": "the surface", "here": "Si(100)-(2×1), with one H on each dimer atom"}, {"series": "on Si(100)-(2×1), with one H on each dimer atom: a precursor of Al binds at Si–H and loses Me as CH₄", "what_changes": "the rest of the precursor", "here": "AlMeCl₂ monomer"}], "method": {"slab": "The slab was cut from the bulk crystal, with 7 atomic layers and an H-capped back. The lowest 2 layers and their H are held. The cell has r²SCAN+rVV10's own lattice constants. This is the flat monohydride, whereas a wafer that was last cleaned in HF is rougher and richer in H. For this record DFT relaxed all but the 32 held atoms of the slab's 80 (Si₅₆H₂₄), in a periodic cell of 10.87 by 10.87 Å at 90° (1.18 nm²) that is 27.5 Å high. Any DFT that went into making the slab beforehand, as for its lattice constants, was done in our DFT code, another plane-wave PAW code.", "dft": "Plane-wave PAW DFT in VASP 6.6.1, with a cutoff of 500 eV, a 2×2 mesh of k-points shifted from Γ by 0.5 and 0.5 of a step, Gaussian smearing of 0.01 eV and a dipole correction. Each gas is one molecule in a box, at the same cutoff. The PAW datasets are VASP's Al, C_GW_new, Cl_h, H_GW and Si, whose projectors are applied in real space on slabs. Structures were converged on r²SCAN+rVV10's own forces, to 0.03 eV/Å unless a doubt says otherwise, by our optimiser, in which a learned potential only chooses the next point. Each energy is then a single point from a fresh start, with its total moment held at a whole number. Where a closed shell on a slab had orbitals that polarise easily, or a narrow gap, a start with opposed moments was tried too, and a triplet if that won, if the gap was narrow or, in r²SCAN+rVV10, if one atom had filled and empty levels close together. A molecule with a small gap was tried at other total moments. Other methods began from r²SCAN+rVV10's moments, and on a slab kept an open shell's total. The lowest state is given, and that search can miss a lower one. The values in HSE06-D3(BJ), rev-vdW-DF2 and RPBE are such single points on r²SCAN+rVV10's structures, and not those methods' own minima or saddles. RPBE has no dispersion term, so can put a state that dispersion binds, as it does a large adsorbed molecule, far too high. Short launches in RPBE start each run, seed its spins, and print the charges of r²SCAN+rVV10's orbitals, which they then hold still. Their energies and forces, of which VASP can warn, aren't used.", "search": "Paths were searched with the potential PET-MAD (PET-MAD-S 1.6, learned from r²SCAN without spin), with D3(BJ) added. From 1 choice of reacting atoms it relaxed 223 poses with the bonds half made, tried to climb from 32 of them to saddles, and drove the bonds from 20 other starts, and found 20 paths, repeats included. A second learned potential made 141 further searches for saddles and relaxed 200 poses of the adsorbed gas. The path that is given began as the second potential's proposal. 2 of the lowest paths were then tried in DFT. The record gives one that runs downhill from the gas if there is one, and otherwise the lowest, preferring those without side reactions. Each saddle has a negative curvature in DFT, and was followed down on both sides. A lower path, or another reaction altogether, may exist. Any barrier between the gas and the path's start wasn't searched for in DFT.", "clusters": "A value “on a cluster” is the slab's in HSE06-D3(BJ), plus the named method's less HSE06-D3(BJ)'s on CH13AlCl2Si4, which is cut from each structure around the reacting atoms, with H on its 8 cut bonds. A gas is its own cluster. Those runs are PySCF's, all-electron and scalar-relativistic (X2C), with density fitting and no counterpoise correction. The functionals are in x2c-TZVPPall with added diffuse functions, and the VV10 and rVV10 terms are evaluated on densities that were converged without them. CCSD(T) is on restricted Hartree–Fock orbitals in x2c-TZVPPall, with a frozen core, and without the empty natural orbitals that MP2 and HSE06 hardly fill. MP2 adds those orbitals and the step to x2c-QZVPPall with diffuse functions, without extrapolating. Whatever the cluster leaves out, such as most of a molecule's binding by dispersion, stays the hybrid's. As a test of the cut, the change from r²SCAN+rVV10 to HSE06-D3(BJ) in the barrier differs by 0.00 eV between cluster and slab, or 0% of that value. In six other cases, ωB97M-V's values on a cluster lay a mean 0.07 eV (6%) from its values on the whole slab in our DFT code, mostly binding more, and 0.19 eV (25%) for one adsorption.", "zero_point_terms": "They are harmonic, from the vibrations of 13 atoms at and around the reacting bonds, with all the others held. Each is for r²SCAN+rVV10's own states, and needn't suit a method whose value is between others. DFT's are from central differences of 0.03 Å, which soften the turning of an X–H, so that a free H₂'s or HF's reads up to about 200i cm⁻¹. "}, "known_errors": ["This sort of step hasn't been checked against measurements. Where 17 of our saddles' energies from the gas were set against experiments, mostly for small molecules on silicon and metals, r²SCAN+rVV10 was off by 0.38 eV on average (70% of their mean size), and too low in 16. On the same structures the error was 0.30 eV (55%) in rev-vdW-DF2, 0.28 eV (51%) in RPBE. These checks, and any counts of repeated searches, are from calculations in our DFT code, another code. On our DFT code's structures for 81 cases, VASP's barriers and energies differed from that code's by a mean 0.016 eV in r²SCAN+rVV10 (1.4% of their mean size), by 0.009 eV or less in HSE06-D3(BJ) and RPBE (under 1%), and by 0.031 eV in rev-vdW-DF2 (3%). In the 38 quickest of 64 cases that were repeated whole, r²SCAN+rVV10's values differed by a median 0.013 eV (1%). But three of those searches ended with another path or site, and had values up to fourfold, or 1.5 eV, apart.", "In 97 random steps of this kind, searched with one potential, a second search with twice the tries found a path more than 0.1 eV lower, or one with no barrier, in 16, where barriers averaged 0.9 eV. Three slower ones hadn't ended, and neither search can find a mechanism that wasn't among its routes.", "In our DFT code, a finer k-mesh moved barriers and reaction energies by under 0.01 eV on average (under 1%), and by 0.17 eV at most.", "Energies are electronic ones, extrapolated to no smearing, with no zero-point, thermal or entropy terms and no spin–orbit coupling. They hold for this slab and coverage, and the slab's size wasn't varied for this case."], "reacting_bonds": {"site_and_mechanism": "at a SiH bonded to three Si, with that group's own hydrogen", "bonds_to_form": ["H79–C82", "Al81–Si55"], "bonds_to_break": ["Si55–H79", "Al81–C82"]}, "outcome": "One saddle was found on the path.", "values": [{"quantity": "barrier", "definition": "The energy of the saddle less that of the path's start.", "eV": {"r²SCAN+rVV10": 1.29, "CCSD(T) on a cluster": 1.61, "HSE06-D3(BJ)": 1.34, "rev-vdW-DF2": 1.29, "RPBE": 1.35, "ωB97M-V on a cluster": 1.66}, "agreement": "The slab's 3 methods with dispersion span 0.05 eV, or 4% of r²SCAN+rVV10's value.", "zero_point_term_to_add_eV": {"r²SCAN+rVV10": -0.03}}, {"quantity": "saddle's energy from the gas", "definition": "The energy of the saddle less that of the reactants apart. It's negative where the saddle lies below the gas's level.", "eV": {"r²SCAN+rVV10": 0.62, "CCSD(T) on a cluster": 0.9, "HSE06-D3(BJ)": 0.54, "rev-vdW-DF2": 0.63, "RPBE": 1.47, "ωB97M-V on a cluster": 0.93}, "agreement": "The slab's 3 methods with dispersion agree on the sign, and span 0.09 eV, or 15% of r²SCAN+rVV10's value. RPBE, without dispersion, has the same sign as r²SCAN+rVV10.", "zero_point_term_to_add_eV": {"r²SCAN+rVV10": -0.02}}, {"quantity": "reverse barrier", "definition": "The energy of the saddle less that of the path's end.", "eV": {"r²SCAN+rVV10": 1.41, "CCSD(T) on a cluster": 1.74, "HSE06-D3(BJ)": 1.54, "rev-vdW-DF2": 1.43, "RPBE": 1.59, "ωB97M-V on a cluster": 1.73}, "agreement": "The slab's 3 methods with dispersion span 0.13 eV, or 9% of r²SCAN+rVV10's value.", "zero_point_term_to_add_eV": {"r²SCAN+rVV10": -0.11}}, {"quantity": "largest rise", "definition": "Each method's own largest rise from one state to a later one, between the reactants and the products, among the states that it calculated. In r²SCAN+rVV10 it's from the path's start to the saddle.", "eV": {"r²SCAN+rVV10": 1.29, "CCSD(T) on a cluster": 1.61, "HSE06-D3(BJ)": 1.34, "rev-vdW-DF2": 1.29, "RPBE": 1.47, "ωB97M-V on a cluster": 1.66}, "agreement": "The slab's 3 methods with dispersion span 0.05 eV, or 4% of r²SCAN+rVV10's value.", "zero_point_term_to_add_eV": {"r²SCAN+rVV10": -0.03}}, {"quantity": "adsorption energy", "definition": "The energy of the path's start less that of the reactants apart. It's negative where the gas binds, before it reacts. Only places near the reacting sites were searched.", "eV": {"r²SCAN+rVV10": -0.67, "CCSD(T) on a cluster": -0.71, "HSE06-D3(BJ)": -0.8, "rev-vdW-DF2": -0.66, "RPBE": 0.13, "ωB97M-V on a cluster": -0.73}, "agreement": "The slab's 3 methods with dispersion agree on the sign, and span 0.14 eV, or 21% of r²SCAN+rVV10's value. RPBE, without dispersion, has the opposite sign to r²SCAN+rVV10.", "zero_point_term_to_add_eV": {"r²SCAN+rVV10": 0.02}}, {"quantity": "reaction energy", "definition": "The energy of the products apart less that of the reactants apart. It's negative where the step releases energy. The surface after was relaxed from this path's end, and may not be in its lowest form.", "eV": {"r²SCAN+rVV10": -0.59, "CCSD(T) on a cluster": -0.68, "HSE06-D3(BJ)": -0.79, "rev-vdW-DF2": -0.65, "RPBE": -0.32, "ωB97M-V on a cluster": -0.6}, "agreement": "The slab's 3 methods with dispersion agree on the sign, and span 0.20 eV, or 34% of r²SCAN+rVV10's value. RPBE, without dispersion, has the same sign as r²SCAN+rVV10.", "zero_point_term_to_add_eV": {"r²SCAN+rVV10": 0.07}}, {"quantity": "reaction energy before anything leaves", "definition": "The energy of the path's end less that of the reactants apart.", "eV": {"r²SCAN+rVV10": -0.79, "CCSD(T) on a cluster": -0.84, "HSE06-D3(BJ)": -1.0, "rev-vdW-DF2": -0.8, "RPBE": -0.11, "ωB97M-V on a cluster": -0.8}, "agreement": "The slab's 3 methods with dispersion agree on the sign, and span 0.21 eV, or 27% of r²SCAN+rVV10's value. RPBE, without dispersion, has the same sign as r²SCAN+rVV10.", "zero_point_term_to_add_eV": {"r²SCAN+rVV10": 0.09}}, {"quantity": "desorption energy of what leaves", "definition": "The energy of the products apart less that of the path's end. It includes the surface's relaxation afterwards, and no barrier to it was searched for.", "eV": {"r²SCAN+rVV10": 0.19, "CCSD(T) on a cluster": 0.16, "HSE06-D3(BJ)": 0.21, "rev-vdW-DF2": 0.15, "RPBE": -0.21, "ωB97M-V on a cluster": 0.2}, "agreement": "The slab's 3 methods with dispersion agree on the sign, and span 0.06 eV, or 32% of r²SCAN+rVV10's value. RPBE, without dispersion, has the opposite sign to r²SCAN+rVV10.", "zero_point_term_to_add_eV": {"r²SCAN+rVV10": -0.02}}], "rate_constants": {"about": "log₁₀ of rates in s⁻¹ over one saddle at one site, by harmonic transition-state theory. Each takes its method's energies, and r²SCAN+rVV10's quantum vibrations of the atoms that the zero-point terms cover, with those under 50 cm⁻¹ raised to that. The spread is that of the methods with dispersion. It isn't the whole error, since tunnelling, other paths, anharmonic motion and the other atoms' entropy are left out. None is given where a barrier is too low for the theory, or from a molecule that the method binds by under 3kT. They haven't been checked against measurements, and aren't rates of growth or etching.", "tables": [{"of": "From the gas over the saddle. It's for a free site and an ideal gas at 1 Torr, and holds while adsorbed molecules mostly desorb again. None is given where they would mostly fill the site.", "rates": [{"celsius": 100, "log10_per_second": {"r²SCAN+rVV10": -7.9, "CCSD(T) on a cluster": -11.6, "HSE06-D3(BJ)": -6.8, "rev-vdW-DF2": -8.0, "RPBE": -19.4, "ωB97M-V on a cluster": -12.1}, "spread_in_decades": 5.3}, {"celsius": 200, "log10_per_second": {"r²SCAN+rVV10": -6.0, "CCSD(T) on a cluster": -8.9, "HSE06-D3(BJ)": -5.1, "rev-vdW-DF2": -6.1, "RPBE": -15.1, "ωB97M-V on a cluster": -9.3}, "spread_in_decades": 4.2}, {"celsius": 300, "log10_per_second": {"r²SCAN+rVV10": -4.7, "CCSD(T) on a cluster": -7.2, "HSE06-D3(BJ)": -4.0, "rev-vdW-DF2": -4.8, "RPBE": -12.2, "ωB97M-V on a cluster": -7.4}, "spread_in_decades": 3.4}, {"celsius": 400, "log10_per_second": {"r²SCAN+rVV10": -3.8, "CCSD(T) on a cluster": -5.9, "HSE06-D3(BJ)": -3.2, "rev-vdW-DF2": -3.9, "RPBE": -10.2, "ωB97M-V on a cluster": -6.1}, "spread_in_decades": 2.9}]}, {"of": "From the path's start over the saddle. The molecule can desorb instead, so this doesn't rank gases by how readily they react.", "rates": [{"celsius": 100, "log10_per_second": {"r²SCAN+rVV10": -4.7, "CCSD(T) on a cluster": -9.0, "HSE06-D3(BJ)": -5.4, "rev-vdW-DF2": -4.7, "RPBE": null, "ωB97M-V on a cluster": -9.7}, "spread_in_decades": 5.0}, {"celsius": 200, "log10_per_second": {"r²SCAN+rVV10": -1.1, "CCSD(T) on a cluster": -4.5, "HSE06-D3(BJ)": -1.6, "rev-vdW-DF2": -1.1, "RPBE": null, "ωB97M-V on a cluster": -5.1}, "spread_in_decades": 4.0}, {"celsius": 300, "log10_per_second": {"r²SCAN+rVV10": 1.3, "CCSD(T) on a cluster": -1.6, "HSE06-D3(BJ)": 0.8, "rev-vdW-DF2": 1.3, "RPBE": null, "ωB97M-V on a cluster": -2.0}, "spread_in_decades": 3.3}, {"celsius": 400, "log10_per_second": {"r²SCAN+rVV10": 2.9, "CCSD(T) on a cluster": 0.5, "HSE06-D3(BJ)": 2.6, "rev-vdW-DF2": 2.9, "RPBE": null, "ωB97M-V on a cluster": 0.1}, "spread_in_decades": 2.8}]}, {"of": "Backwards from the path's end over the saddle. The molecule can desorb instead, so this doesn't rank gases by how readily they react.", "rates": [{"celsius": 100, "log10_per_second": {"r²SCAN+rVV10": -6.1, "CCSD(T) on a cluster": -10.5, "HSE06-D3(BJ)": -7.8, "rev-vdW-DF2": -6.4, "RPBE": null, "ωB97M-V on a cluster": -10.4}, "spread_in_decades": 4.4}, {"celsius": 200, "log10_per_second": {"r²SCAN+rVV10": -2.4, "CCSD(T) on a cluster": -5.9, "HSE06-D3(BJ)": -3.8, "rev-vdW-DF2": -2.7, "RPBE": null, "ωB97M-V on a cluster": -5.9}, "spread_in_decades": 3.5}, {"celsius": 300, "log10_per_second": {"r²SCAN+rVV10": -0.1, "CCSD(T) on a cluster": null, "HSE06-D3(BJ)": -1.2, "rev-vdW-DF2": null, "RPBE": null, "ωB97M-V on a cluster": -2.9}}, {"celsius": 400, "log10_per_second": {"r²SCAN+rVV10": null, "CCSD(T) on a cluster": null, "HSE06-D3(BJ)": 0.6, "rev-vdW-DF2": null, "RPBE": null, "ωB97M-V on a cluster": -0.8}}]}]}, "notes": ["A separate search over sites and conformers found no product of this equation alone that lies more than 0.05 eV below this path's.", "HSE06-D3(BJ)'s exact exchange is on VASP's coarser grid (PRECFOCK = Fast). "], "states": {"about": "All of these are r²SCAN+rVV10's, unless a key names another method. An atom's number is its place in the cell, and a bonded neighbour is any atom within about 1.3 times the sum of the covalent radii, which at a saddle can be a mere contact. Energies count from the surface before the step, with any arriving gas far away. An imaginary wavenumber is from DFT's curvature along a direction that the optimiser's model gave, so its size is roughly a lower limit. Stiff vibrations are the harmonic ones above 1300 cm⁻¹, of the atoms around the reacting bonds alone. A slab's gap and edges are those of the whole thin slab at its k-points, surface states and underside included, so they aren't the material's own. Those points omit Γ, so they can overstate even the slab's gap, and serve only to compare states. Where a molecule has no bound empty level, its LUMO is a state of its box. The dipole is the whole cell's, and is positive where its positive end is on top. Bader's charges are left out where their basins were doubtful, and on a slab with covalent bonds between like atoms, where their signs can mislead. Hirshfeld's are on another scale, and are usually several times smaller. ", "in_order": [{"state": "the surface before the step", "is": "a minimum", "lengths_Å": {"Si55–H79": 1.49}, "stiff_vibrations_per_cm": [2153, 2159], "bonded_neighbours_Å": {"Si55": "H79 1.49, Si47 2.35, Si42 2.36, Si54 2.41", "H79": "Si55 1.49"}, "hirshfeld_charges_e": {"Si55": 0.07, "H79": -0.07}, "gap_eV": {"r²SCAN+rVV10": 1.69, "HSE06-D3(BJ)": 2.12}, "band_edges_from_the_vacuum_eV": {"r²SCAN+rVV10": {"highest_filled": -5.25, "lowest_empty": -3.56}, "HSE06-D3(BJ)": {"highest_filled": -5.5, "lowest_empty": -3.38}}, "dipole_e_Å": 0.04}, {"state": "the arriving gas", "is": "a molecule of AlCH₃Cl₂", "lengths_Å": {"Al81–C82": 1.92}, "stiff_vibrations_per_cm": [1434, 1436, 3020, 3097, 3122], "bonded_neighbours_Å": {"Al81": "C82 1.92, Cl87 2.09, Cl86 2.09", "C82": "H85 1.09, H84 1.09, H83 1.10, Al81 1.92"}, "hirshfeld_charges_e": {"Al81": 0.53, "C82": -0.26}, "homo_lumo_gap_eV": {"r²SCAN+rVV10": 6.49, "HSE06-D3(BJ)": 7.18}}, {"state": "the path's start", "is": "a minimum", "energy_eV": -0.67, "lengths_Å": {"H79–C82": 2.79, "Al81–Si55": 3.23, "Si55–H79": 1.53, "Al81–C82": 1.93}, "stiff_vibrations_per_cm": [1432, 1434, 2029, 2183, 3014, 3095, 3104], "bonded_neighbours_Å": {"Si55": "H79 1.53, Si42 2.35, Si47 2.35, Si54 2.40", "H79": "Si55 1.53, Al81 1.86", "Al81": "H79 1.86, C82 1.93, Cl87 2.12, Cl86 2.12", "C82": "H84 1.09, H85 1.09, H83 1.09, Al81 1.93"}, "hirshfeld_charges_e": {"Si55": 0.1, "H79": -0.08, "Al81": 0.43, "C82": -0.26}, "gap_eV": {"r²SCAN+rVV10": 1.67, "HSE06-D3(BJ)": 2.1}, "dipole_e_Å": -0.16, "other_bonds_since_the_reactants": "H79–Al81 formed"}, {"state": "the saddle", "is": "a saddle", "energy_eV": 0.62, "lengths_Å": {"H79–C82": 1.55, "Al81–Si55": 2.59, "Si55–H79": 1.9, "Al81–C82": 2.07}, "angles_deg": {"Si55–H79–C82": 174, "Al81–C82–H79": 52, "H79–Si55–Al81": 40, "C82–Al81–Si55": 94}, "imaginary_wavenumber_per_cm": 1201, "stiff_vibrations_per_cm": [1419, 1427, 1763, 2168, 2954, 3089, 3149], "bonded_neighbours_Å": {"Si55": "H79 1.90, Si42 2.36, Si47 2.37, Si54 2.40, Al81 2.59", "H79": "Al81 1.66, Si55 1.90", "Al81": "H79 1.66, C82 2.07, Cl87 2.09, Cl86 2.10, Si55 2.59", "C82": "H84 1.09, H85 1.09, H83 1.10, Al81 2.07"}, "hirshfeld_charges_e": {"Si55": -0.01, "H79": 0.0, "Al81": 0.37, "C82": -0.19}, "gap_eV": {"r²SCAN+rVV10": 1.7, "HSE06-D3(BJ)": 2.13}, "dipole_e_Å": 0.0, "other_bonds_since_the_reactants": "H79–Al81 formed"}, {"state": "the path's end", "is": "a minimum", "energy_eV": -0.79, "lengths_Å": {"H79–C82": 1.1, "Al81–Si55": 2.42, "Si55–H79": 3.22, "Al81–C82": 2.87}, "bonded_neighbours_Å": {"Si55": "Si47 2.36, Si42 2.36, Si54 2.41, Al81 2.42", "H79": "C82 1.10", "Al81": "Cl87 2.09, Cl86 2.10, Si55 2.42", "C82": "H84 1.09, H85 1.09, H83 1.09, H79 1.10"}, "hirshfeld_charges_e": {"Si55": -0.05, "H79": 0.02, "Al81": 0.37, "C82": -0.14}, "gap_eV": {"r²SCAN+rVV10": 1.7, "HSE06-D3(BJ)": 2.12}, "dipole_e_Å": -0.11}, {"state": "the surface after the step", "is": "a minimum", "lengths_Å": {"Al81–Si55": 2.41}, "stiff_vibrations_per_cm": [2157], "bonded_neighbours_Å": {"Si55": "Si47 2.35, Si42 2.36, Si54 2.42, Al81 2.41", "Al81": "Cl87 2.09, Cl86 2.09, Si55 2.41"}, "hirshfeld_charges_e": {"Si55": -0.05, "Al81": 0.39}, "gap_eV": {"r²SCAN+rVV10": 1.7, "HSE06-D3(BJ)": 2.12}, "band_edges_from_the_vacuum_eV": {"r²SCAN+rVV10": {"highest_filled": -5.6, "lowest_empty": -3.9}, "HSE06-D3(BJ)": {"highest_filled": -5.86, "lowest_empty": -3.74}}, "dipole_e_Å": -0.18}, {"state": "the leaving gas", "is": "a molecule of CH₄", "lengths_Å": {"H79–C82": 1.09}, "bonded_neighbours_Å": {"H79": "C82 1.09", "C82": "H85 1.09, H83 1.09, H79 1.09, H84 1.09"}, "hirshfeld_charges_e": {"H79": 0.04, "C82": -0.16}, "homo_lumo_gap_eV": {"r²SCAN+rVV10": 9.67, "HSE06-D3(BJ)": 10.15}}]}, "structures": {"about": "Positions in Å of the reacting groups and the atoms that hold them, with the vacuum along +z. The slab is periodic in its plane, so two bonded atoms may be printed a cell apart. The minima and saddles are r²SCAN+rVV10's.", "the path's start": "Si42 6.85 9.42 13.68; Si47 9.61 12.19 13.75; Si54 10.38 8.63 14.94; Si55 8.68 10.32 14.83; H79 8.16 10.60 16.25; Al81 8.47 11.55 17.81; C82 7.06 10.69 18.81; H83 6.99 11.10 19.82; H84 7.23 9.61 18.91; H85 6.09 10.84 18.33; Cl86 8.17 13.52 17.08; Cl87 10.51 11.04 18.10", "the saddle": "Si42 6.87 9.44 13.71; Si47 9.60 12.16 13.73; Si54 10.37 8.64 14.93; Si55 8.68 10.35 14.94; H79 7.67 10.32 16.55; Al81 8.62 11.48 17.27; C82 6.98 10.40 17.93; H83 7.07 10.91 18.90; H84 7.06 9.33 18.11; H85 6.00 10.65 17.52; Cl86 8.09 13.50 17.11; Cl87 10.37 10.92 18.28", "the path's end": "Si42 6.87 9.44 13.73; Si47 9.59 12.15 13.70; Si54 10.36 8.66 14.94; Si55 8.66 10.37 14.95; H79 6.12 10.61 16.90; Al81 8.33 11.25 17.17; C82 5.60 10.73 17.87; H83 6.09 11.45 18.53; H84 5.56 9.75 18.35; H85 4.60 11.09 17.63; Cl86 8.07 13.33 17.39; Cl87 8.95 10.19 18.87"}, "run_times": ["search for the step's paths with the learned potential PET-MAD and D3(BJ) (87 atoms): 1,258 s on 16 vCPUs (Intel Xeon).", "first guesses at the step's saddles with the learned potential PET-MAD and D3(BJ) (87 atoms): 277 s on 16 vCPUs (AMD EPYC).", "searches for saddles and their ends with a learned potential, and not DFT, 3 runs (87 atoms): 19 to 34 s each on one shared H100.", "relaxations with a learned potential, and not DFT, 2 runs (82 to 87 atoms): 17 to 22 s each on one shared H100.", "checks of the proposed structures with the learned potential PET-MAD and D3(BJ), 2 runs (87 atoms): 29 to 74 s each on 8 vCPUs (AMD EPYC, Intel Xeon).", "search for the lowest product with the learned potential PET-MAD and D3(BJ) (87 atoms): 130 s on 16 vCPUs (Intel Xeon).", "single points of a molecule or a capped cluster in HSE06-D3(BJ), ωB97M-V, r²SCAN+rVV10, in a triple-zeta basis, in PySCF, 7 runs (5 to 21 atoms): 11 to 171 s each on 8 vCPUs (AMD EPYC, Intel Xeon).", "CCSD(T) of a molecule or a capped cluster in a triple-zeta basis, with MP2 in a quadruple-zeta one, in PySCF, 3 runs (5 to 14 atoms): 7 to 60 s each on 8 vCPUs (AMD EPYC).", "CCSD(T) of a molecule or a capped cluster in a triple-zeta basis, with MP2 in a quadruple-zeta one, in PySCF, 4 runs (16 to 21 atoms): 176 to 642 s each on 16 vCPUs (AMD EPYC)."]}